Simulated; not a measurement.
{"formula": "La4P3S", "space_group": "Cmmm", "property": "orbital make-up of the electronic states", "method": {"name": "r²SCAN+rVV10, with Löwdin's projections of the states", "program": "our DFT code", "known_error": "In our tests on 61 crystals, our DFT code and VASP agreed within 0.05 eV on a centre and 1 point on a share nine times in ten, but another choice of orbitals often changes a share by 10 to 60% of itself, and typically moves a centre by 0.1 eV, or by 0.3 for an early metal's d and 0.7 for a metal's p."}, "notes": ["Our DFT code projects the states on free atoms' orbitals, made orthogonal by Löwdin's method, and our own script averages over energy, so counts and shares are approximate.", "A shell's centre is the mean energy of the middle 80% of its filled states, over all its element's atoms, and its marks are the means around their 10% and 90% points. Its count includes its share of the bonds, so a formally empty shell has one too.", "Energies are from the Fermi level, and states are counted down to −12 eV, or −17 for La 5d, P 3p and S 3p. A shell may have gaps between its marks, so its centre is a mean and needn't be a level. Weight in a distant band can pull a mark far out, and the centre too.", "Densities of states are of both spins, and are converged to about 5%, except beside narrow peaks and in dips. Those at the Fermi level are averaged over about 0.1 eV, so beside a steep edge they take in its tail.", "The rest of the states lies in shells that aren't named, such as most elements' outer s, or in no orbital, as between the atoms. Most metals' empty p shells aren't projected on, so their neighbours' counts and shares take in part of that weight.", "The d shell of La is wide enough to take in part of the neighbours' states, so its weight in the filled states and at the Fermi level can be too high.", "The f shell of La is empty in the free atom, so its count is mixed in from other states, and its weight in the filled states and at the Fermi level depends much on the projection."], "values": {"filled_shells": {"La 5d": {"electrons_per_atom": 1.9, "centre_eV": null, "lower_mark_eV": null, "upper_mark_eV": -1.0}, "La 4f": {"electrons_per_atom": 0.2, "centre_eV": -2.22, "lower_mark_eV": -5.3, "upper_mark_eV": -0.8}, "P 3p": {"electrons_per_atom": 3.8, "centre_eV": -2.35, "lower_mark_eV": -3.2, "upper_mark_eV": -1.7}, "S 3p": {"electrons_per_atom": 4.6, "centre_eV": -4.18, "lower_mark_eV": -4.5, "upper_mark_eV": -3.1}}, "states_at_the_fermi_level_per_eV_per_atom": 0.24, "mean_states_per_eV_per_atom_in_ranges_from_the_fermi_level": {"−1.5 to 0 eV": 0.13, "−0.3 to 0 eV": 0.21, "0 to 0.3 eV": 0.32, "0 to 1.5 eV": 0.54}, "shares_at_the_fermi_level_percent": {"La 5d": 74, "La 4f": 10, "P 3p": 10, "S 3p": 2, "the rest": 4}, "states_at_the_fermi_level_per_eV_per_atom_of_its_element": {"La 5d": 0.36, "La 4f": 0.05, "P 3p": 0.063, "S 3p": 0.036}}, "structure": {"cell": {"a": 8.485, "b": 12.002, "c": 4.249}, "sites": [["La", "4g", 0.2539, 0, 0], ["La", "4j", 0, 0.2514, 0.5], ["P", "2c", 0.5, 0, 0.5], ["P", "4e", 0.25, 0.25, 0], ["S", "2d", 0, 0, 0.5]], "relaxed_in": "r²SCAN+rVV10", "starting_structure": "a calculated one from the Alexandria database"}, "ground_state": {"method": "r²SCAN+rVV10", "program": "our DFT code", "energy_above_hull_meV_per_atom": 2, "magnetic_order": "none"}, "notes_on_the_results": {"notes": ["Part of La 5d lies far down, among the s bands, which pull its lower mark down to −8.6 eV, and can pull its centre too, which comes out at −3.10 eV, so neither is given as a value.", "Within 1.5 eV of the Fermi level the density of states, per eV and atom and averaged over about 0.1 eV, is highest (0.89) at the upper end of that range. Within 1.5 eV of the Fermi level it is lowest (0.012) at −1.00 eV."]}, "run_times": {"this_property": ["Our DFT code, r²SCAN+rVV10 single point with density of states (8 atoms, 225 k-points, 1,600-point k-mesh for the density of states): 40 s on 16 vCPUs (AMD EPYC)."]}}